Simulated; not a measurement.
{"formula": "NaBiGeS3", "space_group": "P2_1/m", "property": "effective masses", "method": {"name": "r²SCAN+rVV10 without spin–orbit coupling or phonons, as the bare bands' conductivity masses, averaged over each edge's carriers at 300 K", "program": "The DFT code and BoltzTraP2 26.3.1", "known_error": "Without spin–orbit coupling, masses in compounds of Tl, Pb, Bi, Po or At can be far off, and in our tests on two lead chalcogenides were about four times the measured ones or more."}, "notes": ["The layers lie in the ab plane.", "A carrier's mass is the harmonic mean over directions.", "The distance to the next band is the least at one k-point, among the states within 0.1 eV of the edge.", "Spin–orbit coupling on its heavy atoms can change the masses markedly.", "Coordinates of k are in the reciprocal axes of the conventional cell.", "The remaining notes are on the crystal's structure and ground state.", "Without spin–orbit coupling, the gap in r²SCAN+rVV10 of a compound of Pb, Bi or Po can be far wider than the real one, as it is in PbTe and Bi₂Te₃.", "With spin–orbit coupling a gap in r²SCAN+rVV10 is usually too narrow, so it needn't be nearer the real one than the gap without."], "values": {"electron_mass_mₑ": 0.43, "electron_masses_by_direction_mₑ": {"along b": 0.19, "at 4° from [101]": 0.72, "at 22° from [10−1]": 2.0}, "electron_mass_within_layers_mₑ": 0.34, "electron_density_of_states_mass_mₑ": 0.94, "effective_density_of_conduction_states_at_300_K_per_cm3": 2.3e+19, "conduction_bottom_at": "near k = (0.14, 0, −0.32)", "distance_to_the_next_conduction_band_eV": 0.2, "hole_mass_mₑ": 0.81, "hole_masses_by_direction_mₑ": {"along b": 0.39, "along [101]": 1.1, "at 21° from a": 3.9}, "hole_mass_within_layers_mₑ": 0.69, "hole_density_of_states_mass_mₑ": 1.6, "effective_density_of_valence_states_at_300_K_per_cm3": 5.2e+19, "valence_top_at": "near k = (0.02, 0.14, −0.5)", "distance_to_the_next_valence_band_eV": 0.51}, "structure": {"cell": {"a": 7.192, "b": 3.848, "c": 11.373, "beta": 105.83}, "sites": [["Na", "2e", 0.223, 0.25, 0.2566], ["Bi", "2e", 0.6434, 0.25, 0.153], ["Ge", "2e", 0.1489, 0.25, 0.5606], ["S", "2e", 0.0593, 0.25, 0.7424], ["S", "2e", 0.622, 0.25, 0.3906], ["S", "2e", 0.6386, 0.25, 0.8952]], "relaxed_in": "r²SCAN+rVV10", "starting_structure": "a calculated one from the Alexandria database"}, "ground_state": {"method": "r²SCAN+rVV10", "program": "dft", "energy_above_hull_meV_per_atom": 82, "magnetic_order": "none"}, "run_times": {"this_property": ["r²SCAN+rVV10 single point with band energies, 6 runs (12 atoms, 36 k-points): from 6 s (bands at 55 k-points) to 26 s (bands at 320 k-points) on 16 vCPUs (Intel Xeon), summing to 1.7 min.", "r²SCAN+rVV10 single point with band energies (12 atoms, 36 k-points, bands at 1 k-point): 11 s on 4 vCPUs (Intel Xeon).", "BoltzTraP2, band interpolation and Boltzmann transport (12 atoms, 4 bands, 796 irreducible k-points): 30 s on 4 vCPUs (AMD EPYC).", "Together these used 29 vCPU-minutes."]}}